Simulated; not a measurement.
{"formula": "Sr3Zn9Ga2", "space_group": "Immm", "property": "plasma frequency and Fermi velocity", "method": {"name": "r²SCAN", "program": "The DFT code and BoltzTraP2 26.3.1", "known_error": "In our tests on 28 metals, its plasma frequencies missed the measured ones by 13% in the median and were mostly too high, most of all in the magnets Fe and FeSn, at 1.7 and 2.6 times the measured."}, "notes": ["BoltzTraP2 interpolated the bands from 2349 irreducible k-points. The sums over the Fermi surface are at 300 K, without spin–orbit coupling. The plasma frequency is Drude's, unscreened. All electrons are taken to have one mean free path λ, which isn't calculated. Correlations that make electrons heavier are left out."], "structure": {"cell": {"a": 4.387, "b": 9.792, "c": 13.074}, "sites": [["Sr", "2a", 0, 0, 0], ["Sr", "4i", 0, 0, 0.3036], ["Zn", "2d", 0.5, 0, 0.5], ["Zn", "8l", 0, 0.2835, 0.1277], ["Zn", "8l", 0, 0.3551, 0.3326], ["Ga", "4h", 0, 0.211, 0.5]], "relaxed_in": "r²SCAN", "starting_structure": "a calculated one from the Alexandria database"}, "values": {"plasma_frequency_eV": 4.36, "rms_fermi_velocity_1e5_m_per_s": 6.03, "resistivity_times_mean_free_path_1e-16_ohm_m2": 17.2, "lowest_plasma_frequency_eV": 3.85, "highest_plasma_frequency_eV": 4.93, "resistivity_times_mean_free_path_along_best_axis_1e-16_ohm_m2": 13.1, "resistivity_times_mean_free_path_along_worst_axis_1e-16_ohm_m2": 23.1}, "ground_state": {"method": "r²SCAN", "program": "dft", "energy_above_hull_meV_per_atom": 94, "magnetic_order": "none"}, "notes_on_the_results": {"notes": ["The plasma frequency is 4.93 eV along a, 4.22 along c and 3.85 along b, with a root mean square of 4.36. On their own k-mesh, these sums have 0.40 states per eV and atom at the Fermi level.", "The resistivity times λ is 13.1 × 10⁻¹⁶ Ω m² along a, 18.3 along c and 23.1 along b, with a harmonic mean of 17.2."]}, "run_times": {"this_property": ["r²SCAN single point with band energies, 10 runs (14 atoms, 160 k-points): from 14 s (bands at 54 k-points) to 95 s (bands at 901 k-points) on 16 vCPUs, summing to 8.4 min.", "BoltzTraP2, band interpolation and Boltzmann transport, 5 runs (14 atoms): from 4 s (7 bands, 54 irreducible k-points) to 32 s (8 bands, 2,349 irreducible k-points) on 4 vCPUs (AMD EPYC), summing to 56 s.", "Together these used 2.3 vCPU-hours."]}}